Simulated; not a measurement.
{"formula": "ZrCo2", "space_group": "Fd-3m", "property": "surface energy and work function", "of": {"face": "(1 0 0)", "terminations": ["Zr, with 2 Co at 0.87 Å beneath it as cut", "2 Co, with Zr at 0.87 Å beneath it as cut"]}, "method": {"name": "r²SCAN on a slab", "program": "dft", "known_error": "In our r²SCAN tests on four faces of Fe and Ni, work functions were 0.25 to 1.0 eV too low, and Fe's mean surface energy matched measurement; other magnets' are untested."}, "notes": ["The slab was started in the crystal's magnetic order, and no other was tried at the face.", "The surface stress is rough: in our test on one face of a metal, it went from 0.8 to 1.9 N/m with the mesh and the thickness.", "The moments are sizes, for each element's outermost atoms, however deep those lie. Each is within a sphere whose radius is about 0.4 of its atom's shortest bond, so a change in that bond at the face changes the value by that alone.", "The cut breaks 41.5 Zr–Co (2.88 Å), 16.6 Co–Co (2.46 Å) and 8.3 Zr–Zr (3.01 Å) bonds per nm², for the two new faces together.", "The slab's two sides differ, so its energy and stress are their means, and any pair of numbers is in the order of the terminations.", "The slab is bare and stoichiometric. A learned potential (PET-OMat) chose its cut and starting positions, from which r²SCAN relaxed it, with its middle held. A reconstruction may have been missed, and no other thickness was tried.", "The remaining notes are on the crystal's structure and ground state.", "r²SCAN puts the magnetic metals Cr, Fe and Co too low in energy beside many of their compounds, so one that has been made can seem unstable, most of all where that element is among its competing phases.", "r²SCAN can give a metal moments that are too large, or that the real one lacks, and can choose the wrong order."], "values": {"mean_surface_energy_J_per_m2": 2.43, "work_function_eV": [3.3, 4.12], "mean_tensile_surface_stress_averaged_over_directions_N_per_m": 1.8, "outer_atoms_move_out_from_slab_middle_A": [{"Zr": -0.14}, {"Co": -0.21}], "moment_within_spheres_of_topmost_atoms_μB": [{"Zr": 0.44, "Co": 1.63}, {"Zr": 0.43, "Co": 1.58}], "their_moment_within_spheres_in_the_crystal_μB": [{"Zr": 0.35, "Co": 1.39}, {"Zr": 0.35, "Co": 1.39}]}, "structure": {"origin_choice": 2, "cell": {"a": 6.946}, "sites": [["Zr", "8a", 0.125, 0.125, 0.125], ["Co", "16d", 0.5, 0.5, 0.5]], "relaxed_in": "r²SCAN", "starting_structure": "a measured one from the Crystallography Open Database", "slab": {"atoms": 18, "thickness_A": 10.4, "surface_cell": {"a": 4.91, "b": 4.91, "gamma": 90.0}}}, "ground_state": {"method": "r²SCAN", "program": "dft", "energy_above_hull_meV_per_atom": 34, "magnetic_order": "ferromagnetic"}, "notes_on_the_results": {"notes": ["Another cut of this face gives 2.35 J/m²."]}, "run_times": {"this_property": ["The learned potential PET-OMat, first guess at the structure, which DFT may not use (6 atoms): 8 s on 4 vCPUs (AMD EPYC).", "The learned potential PET-OMat, screening and relaxations of candidate slabs, 3 runs (at most 96 atoms): from 42 s (1 face) to 95 s (7 faces) on 16 vCPUs, summing to 3.0 min.", "r²SCAN relaxation in a fixed cell, 7 runs (spin-polarised, cell with vacuum): from 52 s (18 atoms, 64 k-points, 4 steps) to 9.7 min (60 atoms, 24 k-points, 7 steps) on 16 vCPUs (AMD EPYC), summing to 31 min.", "r²SCAN single point, 10 runs (spin-polarised): from 32 s (18 atoms, 121 k-points, cell with vacuum) to 7.4 min (60 atoms, 44 k-points, cell with vacuum) on 16 vCPUs (AMD EPYC), summing to 25 min.", "r²SCAN single point, 3 runs (6 atoms, spin-polarised): from 95 s (2,057 k-points) to 3.8 min (2,376 k-points) on 4 vCPUs (AMD EPYC), summing to 7.4 min.", "Together these used 16 vCPU-hours.", "These runs were for 7 cuts of its faces together."]}}